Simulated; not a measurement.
{"formula": "Na3AuIn2", "space_group": "Fd-3m", "property": "Mössbauer parameters", "of": {"nucleus": "197Au"}, "method": {"name": "r²SCAN", "program": "dft", "known_error": "Those of linear gold(I) were 11 to 38% too small, and those of square-planar gold(III) up to 1.9 mm/s off, most of all where the measured one is near zero."}, "notes": ["Spin–orbit coupling is left out, which can move the gradients at and beside Au and In. In our tests it moved some heavy elements' by next to nothing, and Bi's in Bi₂Se₃ by over half.", "The line was fitted to shifts from −1.47 to +2.45 mm/s, so one outside that range may be further off."], "values": {"sites": {"Au": {"isomer_shift_mm_per_s": null, "quadrupole_splitting_mm_per_s": -1.96, "Vzz_1e21_V_per_m2": -18.5, "asymmetry": 0, "Vzz_axis": "along ⟨111⟩"}}}, "structure": {"origin_choice": 2, "cell": {"a": 13.513}, "sites": [["Na", "48f", 0.4198, 0.125, 0.125], ["Au", "16c", 0, 0, 0], ["In", "32e", 0.2083, 0.2083, 0.2083]], "relaxed_in": "r²SCAN", "starting_structure": "a measured one from the Crystallography Open Database"}, "ground_state": {"method": "r²SCAN", "program": "dft", "energy_above_hull_meV_per_atom": 4, "magnetic_order": "none"}, "notes_on_the_results": {"notes": ["The parameters are for atoms at rest. Velocities are for the γ ray of 77.3 keV. The splitting has the sign of eQVzz, for the ground level's tabulated quadrupole moment Q of +547 mb (Stone, IAEA, INDC(NDS)-0833, 2021).", "At Au the isomer shift comes out as +3.17 mm/s.", "By Löwdin's projections in the DFT code, Au's d orbitals hold 9.68 electrons, and dxy + dx²−y² − (dxz + dyz)/2 − dz² is +0.07, with z along the axis of Vzz. These counts move charge from anions to cations, so they compare only between sites with like neighbours, and to about 0.03 electron. A positive imbalance makes Vzz more positive, but uneven p orbitals, which aren't counted, often outweigh it.", "The isomer shift is against a source in Pt, from the density at the nucleus by a straight line that is fitted to the measured shifts of 12 sites. It misses those by nearly a fifth of their range, so the shift isn't given as a value."]}, "run_times": {"this_property": ["r²SCAN single point with electric field gradients (24 atoms, 7×7×7 k-mesh): 68 s on 4 vCPUs (Intel Xeon).", "r²SCAN single point with electric field gradients on a coarser k-mesh as a check (24 atoms, 6×6×6 k-mesh): 29 s on 4 vCPUs (Intel Xeon).", "r²SCAN single point (24 atoms, 6×6×6 k-mesh): 18 s on 16 vCPUs (AMD EPYC).", "Together these used 11 vCPU-minutes."]}}